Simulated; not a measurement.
{"formula": "CaNb2O6", "space_group": "Pbcn", "property": "relaxed structure and ground state", "method": {"name": "optB88-vdW", "program": "VASP 6.6.1", "in_general": "The crystal is relaxed with density functional theory in VASP, a plane-wave PAW code, using optB88-vdW, a nonlocal van der Waals functional, with spin. DFT starts from a learned potential's guess (PET-MAD or PET-OMat) where that lies near the starting structure, and from the starting structure too where the guess goes far. A few collinear magnetic orders are tried wherever a moment survives, and the relaxation keeps the starting symmetry unless such an order lowers it. All this is at 0 K, for perfectly ordered crystals, without zero-point energy, spin–orbit coupling or a Hubbard U. VASP gives the energies, forces and stresses, and our own optimiser moves the atoms and the cell, with the stress corrected for the finite cutoff."}, "structure": {"cell": {"a": 15.025, "b": 5.81, "c": 5.237}, "sites": [["Ca", "4c", 0, 0.2197, 0.25], ["Nb", "8d", 0.165, 0.3147, 0.7023], ["O", "8d", 0.0881, 0.0984, 0.5955], ["O", "8d", 0.0994, 0.4286, 0.995], ["O", "8d", 0.2429, 0.3604, 0.3776]], "relaxed_in": "optB88-vdW", "starting_structure": "a measured one from the Crystallography Open Database", "before_relaxation": {"space_group": "Pbcn", "cell": {"a": 14.926, "b": 5.752, "c": 5.204}, "sites": [["Ca", "4c", 0, 0.2244, 0.25], ["Nb", "8d", 0.1653, 0.3166, 0.7013], ["O", "8d", 0.0893, 0.0997, 0.596], ["O", "8d", 0.1003, 0.428, 0.9944], ["O", "8d", 0.2424, 0.3649, 0.3734]]}}, "values": {"volume_Å3_per_atom": 12.7, "density_g_per_cm3": 4.68, "formation_energy_eV_per_atom": -3.158, "band_gap_eV": 3.74, "least_direct_gap_eV": 3.82, "magnetic_order": "none"}, "measured": ["Measured at an unlisted temperature: a = 14.926 Å, b = 5.752 Å and c = 5.204 Å (Cummings and Simonsen, American Mineralogist 55, 90, 1970; COD 9000191). The relaxed volume is 2.3% larger. In the measured cell, the relaxed fractional coordinates put every atom within 0.04 Å of its measured place."], "notes_on_the_results": {"notes": ["Relaxed CaNb₂O₆: space group Pbcn, 36 atoms in the primitive cell, 12.70 Å³ per atom, 4.68 g/cm³", "Neighbours: Ca has 8 O (6 at 2.34 to 2.41 and 2 at 2.84 Å). Nb has 6 O (5 at 1.80 to 2.09 and 1 at 2.40 Å) [NbO₆ octahedron, uneven bonds, angles 71 to 104°]. O1 has 1 Nb at 1.80 Å and 2 Ca at 2.35 and 2.41 Å. O2 has 2 Nb at 1.94 and 2.09 Å (114° apart) and 2 Ca at 2.34 and 2.84 Å. O3 has 3 Nb (1 at 1.95, 1 at 2.08 and 1 at 2.40 Å, the nearest two 136° apart). The shortest Nb–Nb distance is 3.39 Å, Ca–Nb 3.47 Å and Ca–Ca 3.66 Å.", "Formation energy: −3.158 eV per atom, from fcc Ca (space group Fm-3m), bcc Nb (space group Im-3m) and O₂ molecules.", "Magnetism: no moments survive from a start with parallel spins.", "Band gap (optB88-vdW): 3.74 eV, indirect, from a point near k = (0, 0, 0.33) to Γ. The least direct gap is 3.82 eV, at Γ. Here k is in the reciprocal axes of the conventional cell."]}, "run_times": {"this_calculation": ["VASP, optB88-vdW single point, 2 runs (36 atoms): 8.6 min (50 k-points) and 13 min (12 k-points, spin-polarised, light settings) on 32 vCPUs (AMD EPYC).", "The learned potential PET-OMat, finite-difference Hessian to precondition DFT's relaxation (36 atoms): 12 s on 4 vCPUs (AMD EPYC).", "VASP, optB88-vdW relaxation (36 atoms, 12 k-points, 4 steps): 9.8 min on 32 vCPUs (AMD EPYC).", "VASP, optB88-vdW single point with band energies (36 atoms, 24 k-points, bands at 59 k-points): 12 min on 32 vCPUs (AMD EPYC).", "Together these used 23 vCPU-hours."]}}